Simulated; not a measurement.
{"formula": "In2TeO6", "space_group": "P321", "property": "point defect", "of": {"defect": "interstitial O"}, "method": {"name": "r²SCAN supercell at one k-point, searched from several starting structures in PBEsol, relaxed in VASP, given its energies by single points in our DFT code, corrected for its size, and set against HSE06's band edges", "program": "VASP 6.6.1 for the supercells' structures, with our DFT code for their energies, our DFT code for the band edges and the permittivity, and pydefect 0.10.1 for the correction", "known_error": "This sort of defect wasn't checked systematically, but donors' levels deeper than 0.1 eV were 0.4 eV from measured ones on average, and anion vacancies' 0.6 eV; formation energies were 0.5 eV off for Schottky and Frenkel pairs, nearly all in halides, and a like calculation of neutral oxygen vacancies was 0.8 eV off. All those tests but the oxygen vacancies' had VASP's energies for the supercells, and not our DFT code's. The cells weren't relaxed again in our DFT code, which would usually change the energies only slightly. A capture's relaxation and emission peak are more sensitive to that."}, "notes": ["Charges from +2 to −2 were calculated, in a supercell of 81 atoms whose images lie 10.2 Å apart. There, at one mean-value k-point, away from Γ, VASP relaxed 16 defect structures with PBEsol, and then, with r²SCAN, the best at each charge that the defect held. A relaxation stops, often at its first step in the second functional, once it is predicted to gain under 4 meV more in the first or 8 meV in the second, and that gain is counted. One that runs out of steps may have up to 50 meV left. The size correction (after Kumagai and Oba) uses a static permittivity of 11.3 to 11.7 by axis.", "O₂ is taken as no richer than at 1000 K and 1 bar, and all else is at 0 K.", "The remaining notes are on the crystal's structure and ground state.", "The gap of an oxide of Zn, Cd, In or tetravalent Sn in r²SCAN is often half the real one."], "caution": "Some of these results are doubtful; see the notes after them.", "structure": {"cell": {"a": 8.923, "c": 4.845}, "sites": [["In", "3e", 0.3698, 0, 0], ["In", "3f", 0.7065, 0, 0.5], ["Te", "1a", 0, 0, 0], ["Te", "2d", "1/3", "2/3", 0.4913], ["O", "6g", 0.0864, 0.2059, 0.2194], ["O", "6g", 0.1285, 0.5887, 0.2677], ["O", "6g", 0.2206, 0.46, 0.7148]], "relaxed_in": "r²SCAN", "starting_structure": "a calculated one from the Materials Project"}, "values": {"host_band_gap_eV": 3.09, "stable_charges": [2, 1, 0, -2], "transition_levels": [{"charges": "+2/+1", "above_valence_band_eV": 0.7, "below_conduction_band_eV": 2.39}, {"charges": "+1/0", "above_valence_band_eV": 1.72, "below_conduction_band_eV": 1.37}, {"charges": "0/-2", "above_valence_band_eV": 3.0, "below_conduction_band_eV": 0.09}], "formation_energy_with_fermi_level_at_valence_band_top_eV": {"+2": 1.19, "+1": 1.89, "0": 3.61, "-1": 6.78, "-2": 9.61}, "formation_energy_with_fermi_level_in_mid_gap_eV": 3.43, "growth_for_these_energies": {"favours_the_defect": "most", "chemical_potentials_from_elements_at_0_K_eV": {"O": -1.1}, "in_equilibrium_with": ["O₂ gas at 1000 K and 1 bar"]}, "opposite_growth": {"chemical_potentials_from_elements_at_0_K_eV": {"O": -1.6}, "in_equilibrium_with": ["solid In₂O₃ from the Materials Project", "solid In₂(TeO₃)₃ from the Materials Project"], "adds_to_formation_energy_eV": 0.5}, "unpaired_electrons": {"+2": 0, "+1": 1, "0": 0, "-2": 0}, "capture_of_a_carrier": {"charge_before": 0, "captures": "hole", "zero_phonon_line_eV": 1.72, "relaxation_energy_eV": null, "mean_phonon_energy_meV": null, "huang_rhys_factor": null, "classical_barrier_to_nonradiative_capture_eV": null, "emission_peak_if_radiative_eV": null, "emission_width_at_300_K_eV": null}}, "ground_state": {"method": "r²SCAN", "program": "our DFT code", "energy_above_hull_meV_per_atom": 0, "magnetic_order": "none"}, "notes_on_the_results": {"notes": ["Aligned by the mean electrostatic potential, HSE06's valence-band top lies 0.82 eV below r²SCAN's, and its conduction-band bottom 0.24 eV above r²SCAN's, whose gap is 2.03 eV with the supercell's settings. These values leave out spin–orbit coupling, which hardly changes the ground state's gap. Unless it is said below, a deep level stays put while those edges move, so its depth changes by that edge's shift.", "The formation energies and levels are from single points in our DFT code with r²SCAN, at the same k-point, on the structures that VASP relaxed: the perfect cell's and the defect's at charges of +2, +1, 0, −1 and −2. The elements' energies are our DFT code's too, as the chemical potentials are. The structures, the spins, the orbitals that decide which states count and the relaxation that follows a capture are VASP's. So are r²SCAN's own gap and band edges above, and the energy by which the perfect crystal traps a carrier, which therefore compares only roughly with the energies here.", "The level (0/−2) takes more than one electron at once (negative U), and there the charge −1 lies 0.17 eV higher.", "At a charge of −2, it has 1 Te at 1.99 Å, 2 In at 2.21 Å and 2 O at 2.33 Å, and 2 O atoms have moved 0.8 Å away from it. At a charge of 0, it has 1 O at 1.51 Å. At a charge of +1, with one unpaired electron and 75% of the atoms' spin on two O, it has 1 O at 1.38 Å. At a charge of +2, it has 2 O at 1.46 to 1.50 Å.", "From its element at 0 K, whatever else that would form, it costs 1.10 eV less.", "At a charge of 0 the defect can capture a hole from the valence-band top, which frees 1.72 eV. The energy that the atoms then give to phonons is uncertain, since before they move the captured carrier may lie partly in a band, so it isn't given, and nor is what follows from it. Any error in HSE06's gap passes into these energies. The hole is taken from its band's edge, though by this method it first traps itself in this crystal, by 0.70 eV, which would lower the zero-phonon line by as much.", "That near the conduction-band bottom, and at so high a charge, (0/−2) may not lie in the gap at all, given the error of the correction for the cell's size.", "The level (+2/+1) lies inside r²SCAN's own valence band, and would leave the gap if it moved with that edge to HSE06's. The level (0/−2) lies inside r²SCAN's own conduction band, and would leave the gap if it moved with that edge to HSE06's. By this method, the last hole at a charge of +2 is bound hardly more deeply, if at all, than one that traps itself in the perfect crystal, which gains 0.70 eV with its self-interaction avoided. So it may belong or pass to the host, and that charge may not be stable. Each charge's spin was chosen at a k-point that splits degenerate levels, and in PBEsol unless another came close there, so a higher one may be the true one. Only its likeliest places were calculated, so a lower one may have been missed. Only the nearest neighbours are listed, so longer bonds may be left out. HSE06 often makes so wide a gap too narrow, by a few tenths of an eV or, in the widest, by over 2 eV, so levels may lie further from one edge or both than is given, and one just inside the true gap may be missed. The edges' error also passes into the formation energies of charged states, and of those with a shallow or localised carrier.", "The remaining notes are on the crystal's structure and ground state.", "An estimate puts this formula's other structure higher. It rests on a stored DFT result in our DFT code's r²SCAN+rVV10, shifted by a fit to the scale of our DFT code's r²SCAN. Only the shift depends on a structure that a learned potential relaxed."]}, "run_times": {"this_property": ["Our DFT code, r²SCAN single point, 7 runs: from 20 s (27 atoms, 36 k-points) to 1.7 min (82 atoms, 1 k-point, spin-polarised, charged cell) on 4 vCPUs (Intel Xeon), summing to 6.6 min.", "Our DFT code, HSE06 single point with band energies (27 atoms, 36 k-points, bands at 1 k-point): 66 s on 16 vCPUs (AMD EPYC).", "Our DFT code, r²SCAN single point with band energies (27 atoms, 72 k-points, bands at 4 k-points): 27 s on 4 vCPUs (Intel Xeon 6975P-C).", "Our DFT code, r²SCAN DFPT Γ-point phonons, permittivity and Born charges with their ground state (27 atoms, 45 k-points, further k-points of its own for the field's response): 2.2 min on 16 vCPUs (AMD EPYC).", "pydefect, finite-size charge corrections, 18 runs: 2 to 3 s each on 4 vCPUs, summing to 42 s.", "Its runs, timed or not, include those on the perfect crystal, and any on an element, but not those behind its hull of competing phases."]}}